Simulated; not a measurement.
{"formula": "GeSe2", "space_group": "Fdd2", "property": "core-level shift in X-ray photoemission", "of": {"line": "Se 3d", "reference": "2H-NbSe₂, in space group 194"}, "method": {"name": "r²SCAN without spin–orbit coupling, with a core electron taken out of one atom in a supercell of 54 atoms, and the valence electrons relaxed (ΔSCF). Our own script subtracts the reference crystal's result", "program": "VASP 6.6.1, with our DFT code and pydefect 0.10.1 for a charged supercell's images", "known_error": "In our tests on 31 lines of mostly covalent crystals with a gap and no oxygen or halogen, it missed the measured shifts by 0.3 eV on average, usually too high, and by about 0.9 in diamond, AlN and ZnS, while in ionic oxides most shifts were about 1 eV too high."}, "notes": ["The hole leaves the supercell charged. The screening part includes a correction of +0.29 eV for its periodic images, with the electrons' permittivity of 5.5 to 6.4 that our DFT code gives in r²SCAN.", "Counted from the valence band's top, as the known error's measurements of such crystals are too, a shift tells as much of that top as of the atom's charge. Counted from the Fermi level, as most spectra are, the line would lie higher by up to that top's real distance from the conduction band. The top is r²SCAN's, whose error differs between kinds of state, so a small shift between two crystals with unlike tops may be the functional's.", "The sites of Se are numbered as the structure lists them, and a value without a site is the mean over its atoms.", "A positive shift is a higher binding energy than the reference's. The initial-state part is from the level's depth in the ground state, and the screening part is positive where the hole is screened less well than in the reference. Satellites, vibrations and surfaces are left out.", "The level's depth is from the crystal's own cell, and the screening part from two runs of the supercell with the same settings, with the hole and without. There the hole's atom is a species of its own, and the others may have softer PAW files.", "The reference was calculated at its measured structure.", "The remaining notes are on the crystal's structure and ground state.", "The gap in r²SCAN+rVV10 is typically 20 to 30% too narrow, by our tests."], "caution": "The crystal's structure or ground state is in some doubt; see the notes after the results.", "values": {"binding_energy_from_the_valence_band_top_eV": 53.45, "binding_energy_shift_eV": 0.35, "initial_state_part_eV": -0.34, "screening_part_eV": 0.69, "binding_energy_from_the_valence_band_top_by_site_eV": {"Se1": 53.49, "Se2": 53.47, "Se3": 53.4}, "binding_energy_shift_by_site_eV": {"Se1": 0.39, "Se2": 0.37, "Se3": 0.3}, "initial_state_part_by_site_eV": {"Se1": -0.28, "Se2": -0.34, "Se3": -0.39}, "screening_part_by_site_eV": {"Se1": 0.68, "Se2": 0.71, "Se3": 0.69}, "counted_from": "the valence band's top", "reference_counted_from": "the Fermi level"}, "structure": {"cell": {"a": 12.382, "b": 23.671, "c": 7.163}, "sites": [["Ge", "8a", 0, 0, 0], ["Ge", "16b", 0.1235, 0.1383, -0.0163], ["Se", "16b", 0.0484, 0.0746, 0.2051], ["Se", "16b", 0.0579, 0.1288, 0.6748], ["Se", "16b", 0.0866, 0.2306, 0.0891]], "relaxed_in": "r²SCAN+rVV10", "starting_structure": "a calculated one from the Materials Project"}, "ground_state": {"method": "r²SCAN+rVV10", "program": "our DFT code", "energy_above_hull_meV_per_atom": 11, "magnetic_order": "none"}, "notes_on_the_results": {"notes": ["The remaining notes are on the crystal's structure and ground state.", "The crystal lies 11 meV per atom above another structure of this formula, one from the Materials Project in space group I-42d."]}, "run_times": {"this_property": ["Our DFT code, r²SCAN DFPT permittivity and Born charges with their ground state (18 atoms, 48 k-points, further k-points of its own for the field's response): 1.8 min on 16 vCPUs (AMD EPYC).", "pydefect, image-charge correction: 1 s on 4 vCPUs (Intel Xeon).", "Its runs, timed or not, include those on its reference."]}}